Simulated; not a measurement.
{"formula": "La10Os2Br15", "space_group": "P-1", "property": "electric field gradients and quadrupole couplings", "method": {"name": "r²SCAN+rVV10", "program": "dft", "known_error": "In our tests on 74 crystals, none a known magnet or with a U, 83 quadrupole couplings lay typically 10% from the measured ones, but small ones can be far off, and in four salts with nearly degenerate d orbitals Fe's Mössbauer splittings were mostly 1.6 to 3 times too large."}, "notes": ["The gradients are for atoms at rest. Vzz is the tensor's principal value of largest size. A coupling is the size of eQVzz/h, for the isotope's tabulated quadrupole moment Q (Stone, IAEA, INDC(NDS)-0833, 2021). A site's number counts its element's sites in the structure's order. The gradients are calculated with harder PAW data than usual, which can change the gradients at elements other than Os by about a tenth.", "Spin–orbit coupling is left out, which can move the gradients at and beside Os. In our tests it moved some heavy elements' by next to nothing, and Bi's in Bi₂Se₃ by over half.", "The gradients are those of the magnetic state, whose order, uneven filling of the orbitals or slight distortion can give a site a gradient or an asymmetry that the structure's symmetry forbids. Where it makes a site's atoms differ, the largest is given. An NQR line leaves out the hyperfine field of that order, which would split it.", "The remaining notes are on the crystal's structure and ground state.", "r²SCAN+rVV10 can choose the wrong magnetic order, or give one to a crystal that really has none."], "caution": "Some of these results are doubtful; see the notes after them.", "structure": {"cell": {"a": 9.605, "b": 10.7, "c": 11.176, "alpha": 90.32, "beta": 114.1, "gamma": 111.61}, "sites": [["La", "2i", 0.1805, 0.5806, 0.7212], ["La", "2i", 0.2498, 0.9093, 0.946], ["La", "2i", 0.328, 0.2538, 0.1832], ["La", "2i", 0.4036, 0.9517, 0.6608], ["La", "2i", 0.4725, 0.2975, 0.8945], ["Os", "2i", 0.4643, 0.8227, 0.8808], ["Br", "1a", 0, 0, 0], ["Br", "2i", 0.077, 0.3561, 0.2276], ["Br", "2i", 0.1086, 0.6991, 0.4691], ["Br", "2i", 0.1638, 0.0554, 0.6997], ["Br", "2i", 0.242, 0.4118, 0.9488], ["Br", "2i", 0.2991, 0.767, 0.1943], ["Br", "2i", 0.3562, 0.1109, 0.4172], ["Br", "2i", 0.3986, 0.4672, 0.6578]], "relaxed_in": "r²SCAN+rVV10", "starting_structure": "a guess, made by putting other elements into another crystal's structure, and relaxing or resizing it with learned potentials"}, "values": {"sites": {"La1": {"Vzz_1e21_V_per_m2": -7.1, "asymmetry": 0.64, "isotope": "139La", "quadrupole_coupling_size_MHz": 35.4, "highest_NQR_line_MHz": 7.26}, "La2": {"Vzz_1e21_V_per_m2": -7.46, "asymmetry": 0.78, "isotope": "139La", "quadrupole_coupling_size_MHz": 37.2, "highest_NQR_line_MHz": 7.44}, "La3": {"Vzz_1e21_V_per_m2": -4.44, "asymmetry": 0.83, "isotope": "139La", "quadrupole_coupling_size_MHz": 22.1, "highest_NQR_line_MHz": 4.39}, "La4": {"Vzz_1e21_V_per_m2": 2.37, "asymmetry": 0.57, "isotope": "139La", "quadrupole_coupling_size_MHz": 11.8, "highest_NQR_line_MHz": 2.45}, "La5": {"Vzz_1e21_V_per_m2": -4.2, "asymmetry": 0.46, "isotope": "139La", "quadrupole_coupling_size_MHz": 20.9, "highest_NQR_line_MHz": 4.39}, "Br1": {"Vzz_1e21_V_per_m2": -8.12, "asymmetry": 0.71, "isotope": "79Br", "quadrupole_coupling_size_MHz": 60.6, "highest_NQR_line_MHz": 32.8}, "Br2": {"Vzz_1e21_V_per_m2": 8.22, "asymmetry": 0.62, "isotope": "79Br", "quadrupole_coupling_size_MHz": 61.4, "highest_NQR_line_MHz": 32.6}, "Br3": {"Vzz_1e21_V_per_m2": -7.6, "asymmetry": 0.83, "isotope": "79Br", "quadrupole_coupling_size_MHz": 56.8, "highest_NQR_line_MHz": 31.5}, "Br4": {"Vzz_1e21_V_per_m2": -3.27, "asymmetry": 0.72, "isotope": "79Br", "quadrupole_coupling_size_MHz": 24.4, "highest_NQR_line_MHz": 13.2}, "Br5": {"Vzz_1e21_V_per_m2": 3.6, "asymmetry": 0.38, "isotope": "79Br", "quadrupole_coupling_size_MHz": 26.9, "highest_NQR_line_MHz": 13.8}, "Br6": {"Vzz_1e21_V_per_m2": -3.53, "asymmetry": 0.82, "isotope": "79Br", "quadrupole_coupling_size_MHz": 26.4, "highest_NQR_line_MHz": 14.6}, "Br7": {"Vzz_1e21_V_per_m2": -7.26, "asymmetry": 0.99, "isotope": "79Br", "quadrupole_coupling_size_MHz": 54.2, "highest_NQR_line_MHz": 31.2}, "Br8": {"Vzz_1e21_V_per_m2": 2.29, "asymmetry": 0.21, "isotope": "79Br", "quadrupole_coupling_size_MHz": 17.1, "highest_NQR_line_MHz": 8.63}}}, "ground_state": {"method": "r²SCAN+rVV10", "program": "dft", "energy_above_hull_meV_per_atom": 10, "magnetic_order": "ferromagnetic", "kind_of_order_is_decided_in_this_method": false}, "notes_on_the_results": {"notes": ["By Löwdin's projections, Os's d orbitals hold 7.04 electrons, and dxy + dx²−y² − (dxz + dyz)/2 − dz² is −0.02, with z along the axis of Vzz. These counts move charge from anions to cations, so they compare only between sites with like neighbours, and to about 0.03 electron. A positive imbalance makes Vzz more positive, but uneven p orbitals, which aren't counted, often outweigh it.", "Where the asymmetry is near 1, Vzz's sign and axis say little.", "The remaining notes are on the crystal's structure and ground state.", "The magnetic order is undecided, since the lowest states are too close to rank with confidence.", "In r²SCAN+rVV10, a gap as narrow as this crystal's is often half the real one, or less."]}, "run_times": {"this_property": ["r²SCAN+rVV10 single point with electric field gradients (27 atoms, 48 k-points, spin-polarised, 800 eV cutoff): 21 min on 16 vCPUs (Intel Xeon).", "r²SCAN+rVV10 single point (27 atoms, 48 k-points, spin-polarised): 3.8 min on 16 vCPUs (Intel Xeon).", "Together these used 6.6 vCPU-hours."]}}